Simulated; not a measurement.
{"material": "amorphous SiO₂/largely crystalline HfO₂ with an oxide layer of 50% Na and 50% Tc, at 10.9×10¹⁴ cations/cm²", "family": "thinner and thicker dipole layers between amorphous silica and largely crystalline hafnia", "design": {"dopant": "Na", "codopant": "Tc", "share": 50, "cations": 12}, "added_cations_1e14_per_cm2": {"Na": 5.44, "Tc": 5.44}, "method": "Learned potentials made this structure. NEP89 quenched the two films, and PET-MAD relaxed them, and then, with every mass set to 25 u, melted the middle of the stack at 5000 K, held it at 3200 K for 4.5 ps, cooled it to 1400 K in 9 ps and then to 100 K, and relaxed it. r²SCAN at 500 eV (PAW, Γ point, dipole correction) then relaxed it for up to 12 steps, towards 0.12 eV/Å. Atoms tagged 0 stayed where the potentials put them, and those tagged 2 moved as one body. The undoped stacks' and crystalline oxides' values were calculated beforehand in the DFT code, with the same PAW files. A threshold shift is the vacuum step of a blank, which is the same stack with a layer of HfO₂, less this stack's. In trials with Tc alone, at eight cations a cell, no chain of bonds joined the silica to the hafnia in 8 of 11 cells. The shift of such a cell is that of two separate faces with the oxide between them, and not of a bonded gate stack. The blank's layer has as many cations as this one. What HSE06 adds to the blank is taken from a blank with eight. No cell was tested for whether bonds still join the silica to the hafnia.", "check_against_measurements": "At this dose the method failed its check. With La, Al and Y, mean shifts from the blank were 0.37 V off, where predicting no shift gives 0.29, though the three came out in the measured order. From the stack with no layer, which wasn't the check's zero, they were 0.20 V off. The measured values were interpolated or scaled from other doses, and the other elements and quantities are unchecked at this one. No measured shift was compared for Na. No measured shift was compared for Tc.", "limits": "There is no silicon channel, gate metal or fixed charge, and the layer was put at the interface by hand. The potentials have no explicit long-range electrostatics. PET-MAD's energies favour large dipoles more than r²SCAN's do, so it probably exaggerates differences between layers. The slab's free faces can set its gap. The melt's height is fixed by an assumed volume for each oxide, which the added thickness mostly repeats.", "note": "This is one small glass. Its step scatters from glass to glass by 0.6 to 1.2 V, depending on the layer, so only the mean of many is a prediction. A state's shares are as the DFT code divides it among the atoms, and another division would give other shares.", "zero_of_the_shifts": "The blank only adds HfO₂ to HfO₂, which should shift nothing, yet its vacuum step lies 0.41 ± 0.05 V from that of the stack with no layer, for an unknown cause. So the zero of these shifts is unsure by about that much, and those from the blank were mostly more negative than the measured ones.", "r2SCAN": {"vacuum_step_hafnia_less_silica_eV": -0.54, "slab_gap_eV": 0.623, "highest_filled_state_shares": {"Si": 0.0, "O": 0.29, "Hf": 0.04, "Tc": 0.67, "Na": 0.0}, "lowest_empty_state_shares": {"Si": 0.0, "O": 0.5, "Hf": 0.01, "Tc": 0.48, "Na": 0.01}, "threshold_shift_V": -1.282, "largest_force_left_eV_per_angstrom": 0.593, "dopants": {"Na": {"effective_coordination_number": 3.67, "oxygen_bond_angstrom": 2.381, "share_of_its_oxygens_on_Si": 0.36, "share_of_its_oxygens_on_Hf": 0.18}, "Tc": {"effective_coordination_number": 3.84, "oxygen_bond_angstrom": 1.735, "share_of_its_oxygens_on_Si": 0.0, "share_of_its_oxygens_on_Hf": 0.33}}, "Si_O_Si_bridges": 47, "oxygens_on_one_Si": 2, "O_O_bonds": 1}, "structure_from_the_learned_potentials": {"cell_angstrom": [10.5, 10.5, 32.0], "elements": "Si Si Si O O O O O Si O O O O O O O O O Si O Si O O O Si O O O O O Si O Si O O Si Si O Si Si Si O O O Si O O O Si O O Si O Si Si O O O O O O O O Si O O O Si Si O Si Si Hf O O Hf Hf O Hf O O O O O O Hf O Hf O Hf Hf O O Hf Hf O O O O Hf O O Hf O O O O Hf Hf Hf O Hf O O O O O Hf O O O O O Hf O Hf Hf O Hf O O O Hf O Hf O O O O O Hf O O O Tc O O Tc Tc O O O Tc Na O O Na Na O O O O O O Tc O O Na O O O O Na O O O O O Na Tc", "tags": "101000110010010110110100101010110101100011110110011011010001100101011000122122212221121222221212122211121121112211112121112121221111222221211121111111111111111111111111111111111111", "positions_angstrom": [[5.951, 7.672, 11.336], [5.356, 6.507, 5.836], [5.505, 1.634, 9.184], [4.18, 5.397, 5.676], [1.628, 4.806, 5.604], [1.114, 8.47, 7.77], [4.739, 2.572, 10.267], [4.791, 4.061, 12.394], [8.049, 5.33, 6.048], [6.78, 2.412, 8.501], [0.393, 1.652, 12.428], [6.089, 2.103, 5.984], [2.906, 4.525, 7.9], [2.986, 2.138, 12.342], [0.042, 10.028, 5.972], [8.883, 2.972, 11.61], [7.224, 6.753, 11.38], [6.75, 5.894, 5.243], [2.89, 5.616, 9.114], [6.154, 9.176, 12.012], [1.043, 8.726, 6.178], [5.465, 7.937, 9.776], [2.514, 9.02, 5.619], [9.442, 9.755, 8.304], [0.454, 1.784, 9.439], [4.476, 9.098, 7.523], [4.728, 6.854, 12.115], [7.927, 3.803, 6.557], [2.015, 10.122, 12.273], [8.487, 1.21, 6.754], [9.703, 4.058, 10.734], [1.829, 1.287, 10.156], [0.017, 8.71, 8.928], [10.364, 5.158, 11.766], [3.513, 2.834, 5.963], [1.826, 1.18, 11.772], [9.411, 1.132, 11.749], [0.571, 7.324, 5.518], [4.574, 1.642, 6.336], [4.758, 7.742, 8.356], [4.503, 2.521, 11.887], [9.703, 1.038, 10.152], [6.112, 0.406, 10.056], [5.444, 1.328, 12.438], [0.358, 5.767, 5.957], [0.348, 3.356, 9.802], [0.91, 9.183, 10.153], [5.62, 6.753, 7.419], [9.351, 6.058, 8.483], [1.56, 5.942, 9.996], [8.868, 4.924, 9.576], [4.083, 9.208, 5.942], [4.046, 5.192, 10.2], [1.198, 6.066, 11.591], [9.804, 0.37, 7.176], [9.661, 7.394, 9.326], [4.896, 7.964, 5.217], [0.142, 5.61, 7.578], [4.504, 1.344, 7.94], [9.889, 9.854, 12.191], [2.504, 5.48, 12.353], [0.369, 1.413, 7.88], [4.37, 0.25, 5.518], [4.039, 5.422, 11.839], [9.456, 5.36, 5.222], [0.834, 7.571, 12.152], [3.315, 7.041, 8.523], [0.78, 9.162, 11.755], [6.412, 0.247, 11.666], [8.207, 6.273, 7.369], [3.06, 4.377, 6.276], [7.349, 2.369, 6.965], [3.122, 2.141, 21.268], [9.995, 5.1, 26.726], [6.498, 7.907, 26.782], [6.695, 7.343, 21.314], [1.248, 9.058, 26.351], [9.997, 10.35, 26.728], [8.246, 3.808, 26.356], [10.03, 8.942, 22.958], [1.247, 7.589, 24.96], [1.245, 5.064, 24.768], [2.996, 5.101, 26.722], [8.698, 0.143, 18.151], [2.921, 3.66, 22.655], [2.997, 1.225, 25.252], [3.783, 4.748, 15.614], [8.249, 9.058, 26.355], [6.494, 2.658, 26.783], [6.496, 1.222, 25.257], [1.246, 3.809, 26.35], [8.244, 2.337, 24.969], [6.528, 0.954, 23.11], [2.998, 6.475, 25.252], [8.263, 4.744, 22.677], [4.755, 10.314, 24.77], [4.804, 6.391, 21.155], [2.998, 7.911, 26.778], [4.752, 5.065, 24.77], [4.747, 3.808, 26.353], [3.895, 2.006, 15.209], [3.027, 6.195, 23.074], [1.23, 4.758, 22.755], [8.247, 7.588, 24.966], [1.246, 6.148, 21.315], [6.248, 3.54, 15.156], [8.246, 5.061, 24.772], [1.036, 5.506, 19.28], [6.501, 2.212, 21.376], [1.24, 10.103, 22.614], [4.749, 7.589, 24.964], [9.994, 1.222, 25.255], [8.348, 8.634, 21.1], [10.055, 3.558, 22.781], [5.532, 7.893, 16.57], [4.804, 0.915, 21.166], [8.246, 10.312, 24.773], [8.284, 10.025, 22.652], [6.496, 5.099, 26.729], [10.063, 1.944, 19.644], [0.735, 3.806, 20.765], [6.639, 1.024, 16.584], [1.245, 10.314, 24.768], [9.991, 7.47, 21.433], [10.0, 7.91, 26.778], [4.739, 10.166, 22.732], [4.75, 9.058, 26.353], [1.244, 2.337, 24.961], [2.898, 7.388, 21.206], [1.183, 8.703, 21.072], [6.513, 6.194, 23.094], [8.592, 2.794, 17.284], [6.498, 6.472, 25.256], [4.747, 2.339, 24.963], [9.996, 6.473, 25.254], [6.497, 10.348, 26.731], [2.998, 10.351, 26.721], [6.319, 8.922, 22.521], [2.995, 2.661, 26.776], [8.281, 3.336, 21.129], [4.747, 4.878, 22.595], [3.061, 0.977, 23.099], [9.997, 2.66, 26.78], [8.257, 6.083, 21.184], [3.195, 9.987, 18.687], [7.877, 0.724, 12.145], [1.224, 1.254, 21.428], [7.674, 1.479, 17.834], [4.712, 3.356, 15.903], [9.924, 0.939, 23.043], [3.155, 8.942, 22.595], [3.825, 8.912, 19.935], [0.11, 4.733, 15.636], [8.749, 7.787, 12.592], [9.97, 6.152, 23.123], [2.707, 6.45, 19.288], [1.868, 1.47, 14.692], [4.515, 4.897, 19.068], [1.955, 3.561, 19.972], [1.034, 5.81, 14.736], [6.427, 7.724, 19.264], [0.472, 4.998, 17.357], [4.343, 10.181, 17.492], [8.994, 5.01, 15.174], [9.83, 2.14, 21.268], [4.804, 3.15, 17.603], [1.768, 9.392, 17.964], [6.556, 5.181, 9.624], [10.219, 6.924, 19.444], [6.43, 5.515, 17.577], [6.738, 1.913, 19.275], [6.47, 3.686, 22.836], [9.938, 8.767, 18.213], [4.795, 3.479, 20.97], [8.279, 0.92, 21.222], [2.873, 1.065, 19.337], [0.533, 3.138, 15.2], [8.241, 7.6, 17.017], [7.669, 3.912, 13.52], [6.678, 7.2, 17.584]]}, "structure_after_r2SCAN": {"cell_angstrom": [10.5, 10.5, 32.0], "elements": "Si Si Si O O O O O Si O O O O O O O O O Si O Si O O O Si O O O O O Si O Si O O Si Si O Si Si Si O O O Si O O O Si O O Si O Si Si O O O O O O O O Si O O O Si Si O Si Si Hf O O Hf Hf O Hf O O O O O O Hf O Hf O Hf Hf O O Hf Hf O O O O Hf O O Hf O O O O Hf Hf Hf O Hf O O O O O Hf O O O O O Hf O Hf Hf O Hf O O O Hf O Hf O O O O O Hf O O O Tc O O Tc Tc O O O Tc Na O O Na Na O O O O O O Tc O O Na O O O O Na O O O O O Na Tc", "tags": "101000110010010110110100101010110101100011110110011011010001100101011000122122212221121222221212122211121121112211112121112121221111222221211121111111111111111111111111111111111111", "positions_angstrom": [[5.968, 7.691, 11.308], [5.356, 6.507, 5.836], [5.502, 1.635, 9.186], [4.18, 5.397, 5.676], [1.628, 4.806, 5.604], [1.114, 8.47, 7.77], [4.743, 2.574, 10.277], [4.757, 4.076, 12.356], [8.049, 5.33, 6.048], [6.78, 2.412, 8.501], [0.313, 1.671, 12.446], [6.089, 2.103, 5.984], [2.906, 4.525, 7.9], [2.958, 2.156, 12.37], [0.042, 10.028, 5.972], [8.856, 3.026, 11.586], [7.238, 6.77, 11.399], [6.75, 5.894, 5.243], [2.894, 5.617, 9.109], [6.121, 9.187, 11.994], [1.043, 8.726, 6.178], [5.47, 7.971, 9.761], [2.514, 9.02, 5.619], [9.442, 9.755, 8.304], [0.446, 1.778, 9.452], [4.476, 9.098, 7.523], [4.725, 6.881, 12.061], [7.927, 3.803, 6.557], [1.958, 10.121, 12.299], [8.487, 1.21, 6.754], [9.715, 4.055, 10.715], [1.785, 1.286, 10.228], [0.017, 8.71, 8.928], [10.378, 5.147, 11.77], [3.513, 2.834, 5.963], [1.774, 1.192, 11.862], [9.392, 1.037, 11.735], [0.571, 7.324, 5.518], [4.574, 1.642, 6.336], [4.758, 7.742, 8.356], [4.477, 2.519, 11.902], [9.663, 1.06, 10.132], [6.109, 0.408, 10.046], [5.38, 1.289, 12.429], [0.358, 5.767, 5.957], [0.357, 3.36, 9.784], [0.904, 9.184, 10.152], [5.62, 6.753, 7.419], [9.351, 6.058, 8.483], [1.533, 5.951, 9.953], [8.886, 4.931, 9.579], [4.083, 9.208, 5.942], [4.007, 5.186, 10.215], [1.181, 6.092, 11.535], [9.804, 0.37, 7.176], [9.664, 7.394, 9.314], [4.896, 7.964, 5.217], [0.142, 5.61, 7.578], [4.504, 1.344, 7.94], [9.846, 9.872, 12.136], [2.471, 5.536, 12.332], [0.369, 1.413, 7.88], [4.37, 0.25, 5.518], [4.016, 5.459, 11.846], [9.456, 5.36, 5.222], [0.776, 7.57, 12.124], [3.315, 7.041, 8.523], [0.742, 9.166, 11.752], [6.385, 0.244, 11.66], [8.207, 6.273, 7.369], [3.06, 4.377, 6.276], [7.349, 2.369, 6.965], [4.491, 3.044, 20.583], [11.396, 6.016, 26.087], [7.9, 8.823, 26.142], [8.088, 8.272, 20.701], [2.65, 9.974, 25.711], [11.398, 11.266, 26.088], [9.647, 4.723, 25.716], [11.413, 9.867, 22.318], [2.648, 8.504, 24.321], [2.647, 5.98, 24.129], [4.397, 6.016, 26.082], [9.625, 0.875, 17.504], [4.31, 4.555, 21.991], [4.398, 2.14, 24.612], [4.471, 5.565, 14.749], [9.65, 9.973, 25.715], [7.895, 3.573, 26.143], [7.897, 2.137, 24.618], [2.648, 4.724, 25.71], [9.646, 3.252, 24.329], [7.909, 1.896, 22.486], [4.399, 7.39, 24.612], [9.663, 5.642, 22.04], [6.156, 11.229, 24.13], [6.201, 7.339, 20.493], [4.399, 8.826, 26.138], [6.154, 5.98, 24.131], [6.148, 4.724, 25.713], [4.528, 2.79, 15.023], [4.429, 7.11, 22.424], [2.604, 5.612, 22.129], [9.649, 8.503, 24.326], [2.627, 7.014, 20.7], [6.929, 4.266, 14.439], [9.647, 5.977, 24.132], [2.387, 6.397, 18.711], [7.861, 3.16, 20.771], [2.653, 11.016, 21.939], [6.151, 8.504, 24.324], [11.396, 2.138, 24.615], [9.752, 9.551, 20.452], [11.423, 4.481, 22.135], [7.196, 8.414, 15.839], [6.184, 1.848, 20.52], [9.647, 11.228, 24.133], [9.692, 10.966, 21.989], [7.898, 6.014, 26.09], [11.477, 2.858, 18.893], [2.192, 4.66, 20.123], [7.562, 1.899, 16.023], [2.646, 11.229, 24.128], [11.376, 8.366, 20.842], [11.401, 8.825, 26.138], [6.135, 11.111, 22.096], [6.152, 9.974, 25.713], [2.646, 3.253, 24.321], [4.26, 8.29, 20.539], [2.558, 9.552, 20.467], [7.894, 7.13, 22.458], [9.841, 3.376, 16.276], [7.9, 7.387, 24.616], [6.149, 3.254, 24.323], [11.397, 7.389, 24.614], [7.899, 11.264, 26.091], [4.4, 11.266, 26.081], [7.722, 9.872, 21.87], [4.396, 3.576, 26.136], [9.625, 4.255, 20.468], [6.128, 5.81, 21.949], [4.44, 1.896, 22.47], [11.398, 3.575, 26.14], [9.632, 6.993, 20.559], [4.457, 11.02, 17.874], [7.838, 0.765, 12.127], [2.769, 1.939, 20.553], [8.778, 2.306, 17.12], [5.42, 4.257, 15.268], [11.377, 1.87, 22.362], [4.6, 9.862, 21.87], [4.944, 9.907, 19.131], [1.042, 5.648, 15.324], [8.777, 7.329, 12.826], [11.36, 7.059, 22.504], [4.052, 7.359, 18.646], [2.429, 2.258, 15.598], [5.965, 5.945, 18.53], [3.408, 4.449, 19.281], [1.938, 6.963, 14.77], [7.815, 8.624, 18.601], [1.321, 5.568, 17.076], [5.471, 10.786, 16.577], [9.926, 5.883, 14.785], [11.153, 3.046, 20.5], [5.657, 4.434, 16.951], [2.833, 10.854, 17.291], [6.695, 4.764, 10.36], [11.62, 7.847, 18.851], [8.103, 6.23, 17.223], [8.064, 3.01, 18.553], [7.859, 4.614, 22.235], [11.24, 9.829, 17.903], [6.211, 4.44, 20.345], [9.574, 1.821, 20.536], [4.633, 2.135, 18.428], [1.602, 4.184, 14.641], [9.843, 8.347, 16.577], [9.028, 3.688, 13.968], [8.261, 7.913, 17.043]]}, "run_times": ["melt and quench of 2 cells with the learned potential PET-MAD, 64 runs (180 atoms): 3,535 to 6,091 s each on 4 vCPUs (AMD EPYC).", "r²SCAN relaxation, 128 runs (180 atoms): 208 to 1,401 s each on 16 vCPUs (AMD EPYC, Intel Xeon).", "HSE06 single point (180 atoms): 2,008 s on 16 vCPUs (AMD EPYC)."]}